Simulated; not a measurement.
{"formula": "HgC4N2H4Cl2", "space_group": "Imma", "property": "band gap", "method": {"name": "HSE06, without phonons or spin–orbit coupling, but for the values that name the coupling", "program": "dft", "known_error": "In our tests on 150 semiconductors to which it gave 1 to 4 eV, HSE06 missed the measured gap by 0.3 eV on average, and was up to about 1 eV too narrow in ionic ones."}, "notes": ["HSE06's band edges were sought on its k-mesh, at points where the ground state's bands lie at or near their edges, and where its own levels pointed to a narrower gap. So a place that symmetry doesn't fix is usually taken from those bands, and is only rough.", "The change that spin–orbit coupling makes to the gap is from HSE06 made self-consistent with it.", "Coordinates of k are in the reciprocal axes of the conventional cell.", "The remaining notes are on the crystal's structure and ground state.", "Another structure of this formula may hold other molecules, as an isomer does, and then isn't a form of the same compound."], "caution": "The crystal's structure or ground state is in some doubt; see the notes after the results.", "values": {"band_gap_eV": 3.42, "gap_type": "indirect", "valence_top_at": "zone-boundary point k = (0, 0, 1)", "conduction_bottom_at": "zone-boundary point k = (0.5, 0, 0.5)", "least_direct_gap_eV": 3.57, "least_direct_gap_at": "near k = (0.27, 0, 0)", "band_gap_with_spin_orbit_eV": 3.39, "least_direct_gap_with_spin_orbit_eV": 3.54}, "structure": {"cell": {"a": 7.142, "b": 7.239, "c": 12.899}, "sites": [["Hg", "4c", 0.25, 0.25, 0.25], ["C", "8i", 0.0964, 0.25, 0.5979], ["C", "8i", 0.1868, 0.25, 0.5022], ["N", "8i", 0.0923, 0.25, 0.4137], ["H", "8i", 0.1769, 0.25, 0.6688], ["H", "8i", 0.1622, 0.25, 0.0052], ["Cl", "8h", 0, 0.0044, 0.1749]], "relaxed_in": "r²SCAN+rVV10", "starting_structure": "a measured one from the Crystallography Open Database"}, "ground_state": {"method": "r²SCAN+rVV10", "program": "dft", "energy_above_hull_meV_per_atom": 312, "band_gap_eV": 2.46, "band_gap_with_spin_orbit_eV": 2.42, "magnetic_order": "none"}, "notes_on_the_results": {"notes": ["The remaining notes are on the crystal's structure and ground state.", "Its volume ends 5% smaller than in the measured structure from which it began. The calculation leaves out thermal and zero-point expansion.", "Another structure of this formula, a measured one (COD 2203719) in space group C2/m, lies 53 meV per atom below the crystal."]}, "run_times": {"this_property": ["HSE06 single point with band energies, 2 runs (26 atoms): 21 s (32 k-points, bands at 5 k-points) and 21 s (16 k-points, bands at 2 k-points) on 16 vCPUs (AMD EPYC).", "HSE06+SOC single point with band energies (26 atoms, 16 k-points, bands at 2 k-points): 2.0 min on 16 vCPUs (AMD EPYC).", "Together these used 44 vCPU-minutes."]}}